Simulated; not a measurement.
{"formula": "Bi2NiTeO8", "space_group": "Cmmm", "property": "altermagnetism and spin splitting", "method": {"name": "r²SCAN+U (U = 2.4 eV on Ni)", "program": "dft", "known_error": "Its classing of a given order agreed with a second analysis for all 137 antiferromagnets in our tests, so it is as sure as the calculated order and structure."}, "notes": ["These values belong to the calculated collinear order, which may well not be the real one, and another order would have others.", "The values leave out spin–orbit coupling.", "The remaining notes are on the crystal's structure and ground state.", "r²SCAN+U can choose the wrong magnetic order, or give one to a crystal that really has none."], "caution": "The crystal's structure or ground state is in some doubt; see the notes after the results.", "structure": {"cell": {"a": 6.802, "b": 6.958, "c": 6.695}, "sites": [["Bi", "4k", 0, 0, 0.2434], ["Ni", "2b", 0.5, 0, 0], ["Te", "2c", 0.5, 0, 0.5], ["O", "4g", 0.2067, 0, 0], ["O", "4h", 0.2146, 0, 0.5], ["O", "8n", 0, 0.3202, 0.2769]], "relaxed_in": "r²SCAN+U (U = 2.4 eV on Ni)", "starting_structure": "a calculated one from the Alexandria database"}, "values": {"is_altermagnet": false, "largest_spin_moment_within_a_sphere_μB": 1.7}, "ground_state": {"method": "r²SCAN+U", "program": "dft", "energy_above_hull_meV_per_atom": 118, "magnetic_order": "antiferromagnetic", "kind_of_order_is_decided_in_this_method": false}, "notes_on_the_results": {"notes": ["In the calculated order, spins are opposed in half of the Ni–Ni pairs at 4.86 Å and in none at 6.70 Å. The real crystal's pattern can be another.", "It isn't an altermagnet, since a translation takes one spin's atoms to the other's, which makes the two spins' bands the same at every k-point. None of the orders that were searched is one.", "The remaining notes are on the crystal's structure and ground state.", "The magnetic order is undecided, since the lowest states are too close to rank with confidence.", "The crystal comes out as a metal with its U, which suits insulators: a U favours moments, and an order of charges or orbitals that would open a gap can be missed."]}}